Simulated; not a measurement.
{"material": "amorphous B₆₂Si₃₈ oxide", "family": "silicate glasses and oxynitrides", "design": {"base": "B", "second": "Si", "second_percent": 38, "third": null, "third_percent": 0, "fourth": null, "fourth_percent": 0, "nitrogen": 0}, "nominal_atomic_percent": {"B": 23.05, "O": 62.83, "Si": 14.13}, "method": "One cell of this glass, which learned potentials quenched from the melt and DFT then relaxed. One cell's values scatter about the glass's. Springs kept the hot anions from pairing. So fast a quench leaves more disorder than a real glass has, and the composition may really crystallise or unmix. VASP then calculated the cells in r²SCAN+rVV10 at one k-point, without spin. A cell counts as relaxed if no force is over 0.15 eV/Å. A learned potential proposes how the ions follow a strain or a field, and directions in which it slides are pinned. That can leave one cell's modulus a fifth too high. The moduli are Voigt's averages, an upper bound. Neighbours are counted within 1.32 times the cation's usual distance to its three nearest anions, and their means are over the cations. The mean bond length averages each kind of bond's median. The formation energy is from the elements' crystals and molecules, whose runs had their own cutoff and k-meshes, with no correction. The electrons' responses are plain r²SCAN's. The spectrum is of independent electrons on a finer mesh, with the empty bands raised by HSE06's shift. Tauc's line is fitted where α is 30,000 to 200,000 per cm, and no gap is given where it ends well below the cells' lowest transitions. The index is at 633 nm, from ε∞ in a finite field, with that spectrum's dispersion.", "check_against_measurements": {"summary": "Against measurements on dense films and bulk glasses of oxides and oxynitrides, this method's mean error, and its root-mean-square error in a change, were: density 1% low and 5% (45 cases); Young's modulus 18% low and 21% (29 cases); index 1% high and 3% (34 cases); dielectric constant κ 3% low and 37% (76 cases); Tauc gap 13% low and 23% (31 cases, and 1 with no value). Over amorphous materials of all sorts, they were 1% high and 2% for 50 bond lengths, and 1% high and 13% for 53 coordination numbers. No formation energy or thermal conductivity was compared.", "properties": {"density": {"bar": "met", "least_change_taken_as_resolved": "12%"}, "Young's modulus": {"bar": "missed, with an error in a change of 21% (23% among films), against a bar of 11% and 64% for predicting no change", "least_change_taken_as_resolved": "26%"}, "refractive index": {"bar": "missed, with an error in a change of 4.1% among films, against a bar of 3.5% and 19% for predicting no change", "least_change_taken_as_resolved": "7%"}, "dielectric constant κ": {"bar": "missed, with an error in a change of 37% (45% among films), against a bar of 15% and 90% for predicting no change", "least_change_taken_as_resolved": "57%"}, "Tauc gap": {"bar": "missed, with an error in a change of 23%, against a bar of 9% and 39% for predicting no change", "least_change_taken_as_resolved": "26%"}, "mean bond length": {"bar": "missed, with an error in a change of 2.7% among films, against a bar of 2% and 22% for predicting no change", "least_change_taken_as_resolved": "4%"}, "mean coordination number": {"bar": "missed, with an error in a change of 13% (15% among films), against a bar of 10% and 69% for predicting no change", "least_change_taken_as_resolved": "17%"}}}, "atoms_in_the_cell": {"B": 22, "O": 61, "Si": 14}, "density_g_per_cm3": 2.089, "youngs_modulus_gpa": 40.932, "mean_coordination": 3.417, "mean_bond_length_angstrom": 1.485, "formation_energy_ev_per_atom": -2.693, "static_dielectric_constant": 3.763, "refractive_index": 1.48, "tauc_gap_ev": 7.863, "bulk_modulus_gpa": 26.749, "shear_modulus_gpa": 16.439, "electronic_dielectric_constant": 2.168, "hse06_gap_between_levels_at_gamma_ev": 6.475, "failures": [], "structure_from_the_learned_potential": {"cubic_cell_side_angstrom": 10.878, "positions_angstrom": {"B": [[7.588, 9.737, 9.58], [8.072, 3.833, 8.004], [1.059, 10.846, 10.738], [10.082, 2.641, 7.616], [3.905, 2.115, 10.036], [8.479, 2.578, 2.672], [7.546, 3.179, 10.268], [6.174, 2.36, 3.854], [1.568, 3.251, 5.616], [9.445, 6.443, 4.689], [1.127, 4.521, 0.059], [3.969, 8.495, 1.046], [0.631, 10.627, 2.486], [6.579, 1.802, 1.307], [0.95, 5.651, 5.096], [10.471, 3.241, 1.504], [7.571, 5.43, 0.759], [7.578, 5.706, 3.117], [6.687, 5.998, 7.977], [5.466, 6.623, 0.772], [5.378, 8.614, 5.952], [0.247, 6.482, 9.709]], "O": [[5.071, 7.778, 1.368], [5.71, 3.485, 4.386], [3.887, 5.569, 4.431], [0.485, 2.822, 8.077], [3.102, 8.589, 4.708], [8.224, 5.971, 4.252], [4.28, 4.002, 2.373], [10.472, 5.57, 4.79], [3.436, 7.956, 9.201], [2.791, 2.46, 9.334], [8.263, 5.374, 1.951], [1.881, 9.933, 10.171], [0.696, 1.027, 9.946], [7.094, 2.118, 0.129], [0.37, 3.084, 2.608], [9.169, 2.732, 1.529], [4.142, 9.831, 0.82], [1.716, 6.684, 4.784], [9.641, 1.37, 7.426], [7.627, 4.447, 10.716], [6.208, 5.658, 3.064], [5.39, 6.304, 8.268], [8.336, 8.604, 9.769], [7.031, 2.476, 2.545], [1.321, 9.615, 3.056], [6.497, 9.982, 10.384], [7.058, 4.697, 7.758], [9.013, 10.108, 6.151], [7.121, 0.988, 6.548], [7.97, 10.619, 8.626], [2.752, 7.927, 0.784], [10.826, 3.893, 0.386], [9.959, 8.216, 7.599], [6.001, 9.7, 5.371], [4.478, 0.872, 9.978], [10.799, 0.593, 3.328], [1.093, 5.437, 9.948], [1.51, 4.572, 5.738], [6.798, 6.517, 0.506], [2.047, 0.68, 7.56], [4.572, 5.66, 0.382], [0.625, 9.277, 5.675], [5.108, 7.471, 5.301], [2.388, 0.164, 4.97], [5.752, 0.782, 1.465], [4.47, 3.058, 10.855], [2.725, 2.608, 5.93], [4.499, 0.793, 6.434], [0.566, 10.846, 1.139], [7.87, 2.884, 8.999], [7.665, 6.957, 7.899], [9.793, 6.366, 9.418], [3.194, 6.837, 6.849], [0.78, 7.726, 9.795], [9.263, 3.732, 7.348], [5.034, 8.747, 7.298], [2.264, 4.254, 0.738], [0.48, 2.488, 5.178], [6.041, 1.118, 4.246], [9.022, 2.419, 3.887], [9.469, 7.756, 5.038]], "Si": [[5.254, 10.779, 0.152], [3.866, 4.296, 0.843], [10.019, 8.835, 6.1], [10.667, 2.121, 3.802], [4.978, 4.771, 3.629], [5.876, 0.382, 5.711], [4.257, 7.434, 7.896], [1.497, 1.694, 8.697], [8.945, 7.558, 8.674], [2.215, 8.351, 10.18], [1.831, 9.546, 4.62], [2.915, 1.021, 6.22], [8.441, 0.321, 7.198], [3.398, 6.997, 5.201]]}}, "structure_relaxed_by_dft": {"cubic_cell_side_angstrom": 10.85, "positions_angstrom": {"B": [[7.582, 9.721, 9.565], [8.057, 3.823, 7.955], [1.04, 10.847, 10.716], [10.074, 2.651, 7.565], [3.918, 2.118, 9.977], [8.446, 2.575, 2.671], [7.549, 3.172, 10.237], [6.156, 2.344, 3.845], [1.567, 3.245, 5.615], [9.411, 6.422, 4.678], [1.133, 4.495, 0.051], [3.95, 8.473, 1.063], [0.605, 10.616, 2.485], [6.55, 1.806, 1.297], [0.945, 5.637, 5.075], [10.445, 3.229, 1.507], [7.566, 5.427, 0.747], [7.557, 5.691, 3.106], [6.651, 5.97, 7.96], [5.461, 6.617, 0.788], [5.383, 8.578, 5.96], [0.231, 6.453, 9.701]], "O": [[5.056, 7.763, 1.4], [5.697, 3.466, 4.386], [3.873, 5.554, 4.407], [0.504, 2.843, 8.028], [3.107, 8.563, 4.664], [8.186, 5.957, 4.25], [4.278, 3.961, 2.362], [10.44, 5.547, 4.775], [3.392, 7.922, 9.193], [2.804, 2.469, 9.273], [8.254, 5.369, 1.945], [1.851, 9.914, 10.165], [0.698, 1.055, 9.91], [7.08, 2.115, 0.124], [0.362, 3.081, 2.622], [9.139, 2.722, 1.529], [4.119, 9.803, 0.796], [1.703, 6.678, 4.752], [9.643, 1.372, 7.406], [7.616, 4.441, 10.683], [6.189, 5.622, 3.034], [5.352, 6.27, 8.263], [8.339, 8.591, 9.75], [7.002, 2.469, 2.542], [1.299, 9.592, 3.037], [6.486, 9.958, 10.365], [7.031, 4.678, 7.709], [9.002, 10.081, 6.145], [7.123, 1.005, 6.525], [7.954, 10.607, 8.609], [2.727, 7.902, 0.812], [10.801, 3.874, 0.384], [9.94, 8.163, 7.575], [6.02, 9.662, 5.392], [4.474, 0.867, 9.923], [10.746, 0.595, 3.344], [1.101, 5.421, 9.915], [1.523, 4.569, 5.719], [6.791, 6.517, 0.497], [2.036, 0.669, 7.531], [4.569, 5.65, 0.399], [0.64, 9.25, 5.666], [5.104, 7.438, 5.299], [2.388, 0.164, 4.937], [5.709, 0.795, 1.454], [4.484, 3.057, 10.801], [2.727, 2.596, 5.911], [4.495, 0.772, 6.419], [0.544, 0.022, 1.145], [7.891, 2.887, 8.968], [7.621, 6.942, 7.903], [9.751, 6.327, 9.402], [3.169, 6.824, 6.824], [0.742, 7.707, 9.826], [9.242, 3.73, 7.281], [5.014, 8.711, 7.302], [2.271, 4.222, 0.725], [0.468, 2.483, 5.194], [6.023, 1.098, 4.228], [8.98, 2.432, 3.894], [9.451, 7.737, 5.019]], "Si": [[5.234, 10.752, 0.139], [3.87, 4.276, 0.832], [10.003, 8.808, 6.087], [10.623, 2.123, 3.818], [4.964, 4.743, 3.618], [5.881, 0.377, 5.703], [4.223, 7.401, 7.897], [1.502, 1.708, 8.657], [8.916, 7.529, 8.657], [2.183, 8.334, 10.183], [1.831, 9.518, 4.594], [2.914, 1.007, 6.198], [8.436, 0.332, 7.187], [3.391, 6.977, 5.176]]}}, "run_times": ["melt and quench on the learned potential PET-MAD-S 1.6 (with VASP's single points, to correct its pressure), 6 runs (97 to 102 atoms): 5,304 to 7,971 s each on 4 vCPUs (AMD EPYC, Intel Xeon).", "r²SCAN+rVV10 relaxation in VASP, 6 runs (97 to 102 atoms): 343 to 566 s each on 16 vCPUs (AMD EPYC, Intel Xeon).", "r²SCAN response to a field in VASP, 4 runs (97 to 102 atoms): 730 to 1,749 s each on 16 vCPUs (AMD EPYC, Intel Xeon).", "r²SCAN+rVV10 force constants in VASP, 4 runs (97 to 102 atoms): 485 to 731 s each on 16 vCPUs (AMD EPYC, Intel Xeon).", "r²SCAN+rVV10 elastic constants in VASP, 5 runs (97 to 102 atoms): 627 to 1,162 s each on 16 vCPUs (AMD EPYC, Intel Xeon).", "HSE06 levels in VASP, 4 runs (97 to 102 atoms): 75 to 159 s each on 16 vCPUs (AMD EPYC, Intel Xeon).", "r²SCAN optical spectrum in VASP, 4 runs (97 to 102 atoms): 345 to 592 s each on 16 vCPUs (AMD EPYC, Intel Xeon).", "r²SCAN response to a field in VASP (again, by damped steps, as the Born charges had missed their sum rule), 2 runs (97 to 102 atoms): 1,609 to 2,321 s each on 16 vCPUs (AMD EPYC).", "r²SCAN+rVV10 elastic constants in VASP, with no result: 656 s on 16 vCPUs (AMD EPYC)."]}